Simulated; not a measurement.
{"formula": "RhB", "space_group": "P6_3/mmc", "property": "Seebeck coefficient against doping and temperature", "of": {"carriers": "electrons"}, "method": {"name": "Boltzmann equation at a constant relaxation time, on HSE06's bands with spin–orbit coupling, as our own script fitted them to its levels and r²SCAN's", "program": "The DFT code and BoltzTraP2 26.3.1", "known_error": "In our tests on five undoped semimetals at 300 K, it had the wrong sign in two, and missed the measured coefficients by 8 to 79 μV/K, while it gave another, Fe₂VAl, a false gap of about 1 eV. In later tests with the DFT code on ScAs and WSi₂, whose bands overlap by over 1 eV, it had the right signs, and missed their small coefficients by up to 7 μV/K. Our only test on a doped crystal whose bands overlap by over 0.1 eV in r²SCAN was Cu₃SbSe₄, which is really a semiconductor, and there it missed measured coefficients by up to 370 μV/K."}, "notes": ["Each mass is that of one parabolic band with as many electrons and the same conductivity or Seebeck coefficient. Those are of the electrons alone, and count the undoped crystal's own among them.", "The values without an axis are for grains of all orientations side by side.", "While one sign of carrier conducts, the coefficient depends on how the relaxation time changes with energy, and not on its length. The second set of values has scattering in proportion to the density of states, which in doped crystals missed measurements by more, nearly always falling short, and sometimes had the wrong sign. Among undoped semimetals it had the measured sign in CoSi, NbP, NbAs, TaAs and ScAs, but on r²SCAN's bands not in Fe₂VAl.", "Doping only moves the Fermi level in the static crystal's bands, which is crude at 10²¹ per cm³. Phonon drag and polarons are left out, and whether the crystal can be so doped or so heated isn't calculated."], "caution": "Some of these results are doubtful; see the notes after them.", "values": {"net_doping_per_cm3": [1e+18, 1e+19, 1e+20, 1e+21], "seebeck_coefficient_microvolt_per_K": {"300 K": [0, 0, 0, 0], "600 K": [0, 0, 0, 0], "900 K": [0, 0, 0, 0]}, "seebeck_coefficient_with_scattering_by_density_of_states_microvolt_per_K": {"300 K": [-1, -1, -1, 1], "600 K": [-1, -1, -1, 1], "900 K": [-1, -1, -1, 1]}, "seebeck_coefficient_by_axis_microvolt_per_K": {"a": {"300 K": [2, 2, 2, 2], "600 K": [3, 3, 3, 3], "900 K": [4, 4, 4, 4]}, "c": {"300 K": [-2, -2, -2, -2], "600 K": [-4, -4, -4, -3], "900 K": [-7, -7, -7, -6]}}, "conductivity_over_relaxation_time_1e18_per_ohm_m_s": {"300 K": [500, 500, 500, 500], "600 K": [500, 500, 500, 500], "900 K": [500, 500, 500, 500]}, "conductivity_over_relaxation_time_by_axis_1e18_per_ohm_m_s": {"a": {"300 K": [440, 440, 440, 430], "600 K": [440, 440, 440, 430], "900 K": [440, 440, 440, 430]}, "c": {"300 K": [640, 640, 640, 650], "600 K": [640, 640, 640, 650], "900 K": [630, 630, 640, 650]}}, "undoped_seebeck_coefficient_microvolt_per_K": {"300 K": 0, "600 K": 0, "900 K": 0}, "undoped_seebeck_coefficient_with_scattering_by_density_of_states_microvolt_per_K": {"300 K": -1, "600 K": -1, "900 K": -1}, "undoped_seebeck_coefficient_by_axis_microvolt_per_K": {"a": {"300 K": 2, "600 K": 3, "900 K": 4}, "c": {"300 K": -2, "600 K": -4, "900 K": -7}}, "undoped_conductivity_over_relaxation_time_1e18_per_ohm_m_s": {"300 K": 500, "600 K": 500, "900 K": 500}, "undoped_conductivity_over_relaxation_time_by_axis_1e18_per_ohm_m_s": {"a": {"300 K": 440, "600 K": 440, "900 K": 440}, "c": {"300 K": 640, "600 K": 640, "900 K": 630}}, "undoped_carriers_of_each_sign_per_cm3": {"300 K": 2.7e+21, "600 K": 2.7e+21, "900 K": 2.7e+21}, "fermi_level_above_the_conduction_band_bottom_eV": {"300 K": [0.9, 0.9, 0.91, 0.99], "600 K": [0.9, 0.9, 0.91, 0.99], "900 K": [0.9, 0.9, 0.91, 0.99]}, "conductivity_mass_in_electron_masses": {"300 K": [0.4, 0.4, 0.4, 0.42], "600 K": [0.4, 0.4, 0.4, 0.42], "900 K": [0.4, 0.4, 0.41, 0.43]}, "seebeck_mass_in_electron_masses": {"300 K": [0.65, 0.65, 0.65, 0.63], "600 K": [0.66, 0.66, 0.66, 0.64], "900 K": [0.68, 0.68, 0.67, 0.67]}, "highest_power_factor_over_relaxation_time_1e10_W_per_m_K2_s": {"300 K": 0.0043, "600 K": 0.00099, "900 K": 0.011}, "doping_at_that_power_factor_per_cm3": {"300 K": 4e+20, "600 K": 1e+17, "900 K": 1e+17}, "seebeck_coefficient_at_that_power_factor_microvolt_per_K": {"300 K": 0, "600 K": 0, "900 K": 0}, "overlap_of_these_bands_eV": 1.98}, "structure": {"cell": {"a": 3.361, "c": 4.129}, "sites": [["Rh", "2c", "1/3", "2/3", 0.25], ["B", "2a", 0, 0, 0]], "relaxed_in": "r²SCAN", "starting_structure": "a calculated one from the Materials Project"}, "ground_state": {"method": "r²SCAN", "program": "dft", "energy_above_hull_meV_per_atom": 0, "magnetic_order": "none"}, "notes_on_the_results": {"notes": ["The bands are r²SCAN's, corrected by a fit to HSE06's own levels at 89 k-points. Near the edges the fit misses a point that is left out of it by about 6 meV, on average.", "The bands have an overlap of 1.98 eV, against an overlap of 1.80 eV in r²SCAN with spin–orbit coupling. A narrow gap or an overlap can change much with the method, and these results with it.", "Within 0.3 eV of their bottom, the conduction bands have minima at K (2 valleys). Valleys with a barrier of under 15 meV between them count as one.", "BoltzTraP2 interpolated the bands from 581 k-points that symmetry leaves distinct, and misses further points in and around the overlap by about 6 meV.", "If the real crystal has a gap, even HSE06 may leave it too narrow or closed, since the structure was relaxed without one, which can move the bonds that set it.", "The undoped crystal's own electrons and holes change the coefficient by 10 μV/K or more up to 10²¹ per cm³ at 300 K, up to 10²¹ at 600 K and up to 10²¹ at 900 K, and the second set's often at heavier doping and lower temperature too. Those values hang on the overlap, and on giving electrons and holes the same relaxation time.", "The undoped values hang on the overlap, and the coefficient above all on the assumption that electrons and holes have the same relaxation time.", "The highest power factor is sought among the dopings of 10¹⁷ to 10²¹ per cm³ that give the coefficient the carriers' own sign, and leave the Fermi level within 0.5 eV of the overlap. At 600 and 900 K it is still rising at one of those limits. At 300, 600 and 900 K its coefficient is under 100 μV/K in size, so the carriers' own conduction of heat would leave a poor thermoelectric.", "The remaining notes are on the crystal's structure and ground state.", "Learned potentials relaxed some other structures of this formula and put them higher, and DFT didn't calculate them, so one may still be lower."]}, "run_times": {"this_property": ["r²SCAN+SOC single point with band energies, 4 runs (4 atoms, 1,440 k-points): from 11 s (bands at 38 k-points) to 17 s (bands at 80 k-points) on 4 vCPUs (AMD EPYC), summing to 56 s.", "r²SCAN+SOC single point with band energies, 3 runs (4 atoms, 1,440 k-points): from 6 s (bands at 143 k-points) to 10 s (bands at 259 k-points) on 16 vCPUs (AMD EPYC), summing to 25 s.", "Gaussian-process model of a hybrid's correction to the bands, 4 runs: 1 s each on 4 vCPUs (Intel Xeon), summing to 4 s.", "HSE06+SOC single point with band energies, 3 runs (4 atoms, 180 k-points, light settings): from 2.5 min to 2.7 min (both of those: bands at 20 k-points) on 16 vCPUs (AMD EPYC), summing to 7.7 min.", "BoltzTraP2, band interpolation and Boltzmann transport (4 atoms, 6 bands, 581 irreducible k-points): 14 s on 4 vCPUs (Intel Xeon).", "BoltzTraP2, band interpolation and search for valleys (4 atoms, 6 bands, 581 irreducible k-points): 8 s on 4 vCPUs (Intel Xeon).", "Together these used 2.3 vCPU-hours."]}}